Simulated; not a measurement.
{"formula": "TiMo2Cr", "space_group": "F-43m", "property": "magnetic ground state among collinear orders", "method": {"name": "r²SCAN", "program": "dft", "known_error": "On metals of V to Ni other than oxides and halides in our tests, it told rightly whether a magnet has a net moment or is an antiferromagnet in 82 of 96, made strong magnets' net moments 14% too large on average, and gave moments to 13 of 22 that have no magnetic order. Its competing phases and elements may have used any of our builds. Put on one zero, their energies agreed within 0.13 meV per atom in nine of ten, but about one magnetic run in fifty ended in another state."}, "notes": ["The moments are spins alone, and a site's is that within a sphere whose radius is about 0.4 of its atom's shortest bond.", "A label such as Mo2 counts that element's sites, in the structure's order.", "r²SCAN puts the magnetic metals Cr, Fe and Co too low in energy beside many of their compounds, so one that has been made can seem unstable, most of all where that element is among its competing phases.", "Plain r²SCAN's moments in the antiferromagnetic metals that we tested were about right where the measured ones are large, but 1 to 2 μB too high where those are about 2 μB or less. Plain r²SCAN also gives moments, small or large, to many metals that have no magnetic order."], "caution": "Some of these results are doubtful; see the notes after them.", "values": {"magnetic_order": "antiferromagnetic", "kind_of_order_is_decided_in_this_method": true, "net_moment_μB_per_formula_unit": 0.0, "site_moments_μB": {"Mo2": [0.06, -0.06], "Cr": [1.79, -1.79]}, "list_of_orders": [{"order": "the ground state's order (spins opposed in 2/3 of the Cr–Cr pairs at 4.39 Å and none at 6.21 Å)", "energy_meV_per_magnetic_atom": -10.0}, {"order": "parallel spins on Cr with Mo1 opposed", "energy_meV_per_magnetic_atom": 0}, {"order": "spins opposed in 2/3 of the Cr–Cr pairs at 4.39 Å and 1/3 at 6.21 Å", "energy_meV_per_magnetic_atom": 24}, {"order": "spins opposed in half of the Cr–Cr pairs at 4.39 Å and all at 6.21 Å", "energy_meV_per_magnetic_atom": 27}]}, "structure": {"cell": {"a": 6.195}, "sites": [["Ti", "4a", 0, 0, 0], ["Mo", "4b", 0.5, 0.5, 0.5], ["Mo", "4c", 0.25, 0.25, 0.25], ["Cr", "4d", 0.75, 0.75, 0.75]], "relaxed_in": "r²SCAN", "starting_structure": "a calculated one from the Open Quantum Materials Database"}, "ground_state": {"method": "r²SCAN", "program": "dft", "energy_above_hull_meV_per_atom": 133}, "notes_on_the_results": {"notes": ["By their coarse meshes of k-points, the list's energies can be several meV off.", "Spins are opposed in 2/3 of the Cr–Cr pairs at 4.38 Å and in none at 6.19 Å. The spins form alternating (100) layers, 3.1 Å apart.", "This is the lowest state found from nine collinear starts. The list's distances and energies, per Cr, are from rougher runs with fewer k-points, on the structure relaxed from parallel spins. With the two compared states relaxed and with the full k-points, this state lies 12.6 meV per Cr below the state whose large Cr spins are parallel. The list leaves out the state without moments, which lies at +118.", "In its magnetic order, a distortion strains the crystal by up to 0.6%, which is averaged out in the structure that is given."]}}